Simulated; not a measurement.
{"formula": "Be2SeS", "space_group": "I-42d", "property": "point defect", "of": {"defect": "F on Se's site"}, "method": {"name": "DD-RSH-CAM supercell at one k-point, with the atoms held where r²SCAN left them after a search in PBEsol, and corrected for its size", "program": "VASP 6.6.1, with our DFT code for the band gap and the permittivities, and pydefect 0.10.1 for the correction", "known_error": "Seventeen donors' levels were 0.19 eV from measured ones on average, but the six deeper than 0.1 eV were 0.4 off and the worst 1.7."}, "notes": ["VASP then ran DD-RSH-CAM on four of the defect's structures and on the perfect cell, with the atoms held. Those are the states that were stable in r²SCAN or might become so, and the hybrid hasn't tested any other charge. The valence-band top is the perfect cell's highest level, moved by r²SCAN's step from its k-point to the true top, and the gap of 4.2 eV is DD-RSH-CAM's by our DFT code. DD-RSH-CAM's share of exact exchange falls from 100% at short range to 19% at long range, which is the inverse of the crystal's electronic permittivity, and is half way between at 0.4 Å.", "Only the nearest neighbours are listed, so longer bonds may be left out.", "The remaining notes are on the crystal's structure and ground state.", "The gap in r²SCAN is typically 20 to 30% too narrow, by our tests."], "caution": "Some of these results are doubtful; see the notes after them.", "values": {"host_band_gap_eV": 4.21, "stable_charges": [1, 0, -1], "transition_levels": [{"charges": "+1/0", "above_valence_band_eV": 3.44, "below_conduction_band_eV": 0.78}, {"charges": "0/-1", "above_valence_band_eV": 3.57, "below_conduction_band_eV": 0.65}]}, "structure": {"cell": {"a": 5.015, "c": 10.022}, "sites": [["Be", "8d", 0.268, 0.25, 0.125], ["Se", "4a", 0, 0, 0], ["S", "4b", 0, 0, 0.5]], "relaxed_in": "r²SCAN", "starting_structure": "a calculated one from the Alexandria database"}, "ground_state": {"method": "r²SCAN", "program": "our DFT code", "energy_above_hull_meV_per_atom": 10, "magnetic_order": "none"}, "notes_on_the_results": {"notes": ["Charges from +1 to −1 were calculated, in a supercell of 64 atoms whose images lie 10.0 Å apart. There, at one mean-value k-point, away from Γ, VASP relaxed 13 defect structures with PBEsol, and then, with r²SCAN, the best at each charge that the defect held. A relaxation stops, often at its first step in the second functional, once it is predicted to gain under 4 meV more in the first or 8 meV in the second, and that gain is counted. One that runs out of steps may have up to 50 meV left. The size correction (after Kumagai and Oba) uses a static permittivity of 7.3.", "As the Fermi level rises through the gap, the defect's charge goes from +1 to 0, then −1. (+1/0) lies 3.44 eV above the valence-band top and 0.78 eV below the conduction-band bottom. (0/−1) lies 3.57 eV above the valence-band top and 0.65 eV below the conduction-band bottom.", "Counting from the valence-band top, the study from r²SCAN's energies, in HSE06's gap of 3.7 eV, has (+1/0) at 2.89 eV; (0/−1) unsettled at 3.43 eV. That puts (+1/0) 0.81 eV below HSE06's conduction-band bottom. That study's energy at a charge of 0 isn't plain r²SCAN's, whose self-interaction tends to spread a carrier. The trapped electron's energy is taken from its orbital, as calculated in the same structure without that carrier. Not all of that study's levels are settled.", "At a charge of +1, it has 2 Be at 1.65 Å, where Se had 4 Be at 2.22 Å (of which 2 Be are now 3.19 Å away), and lies 0.7 Å off the site. At a charge of 0, with one unpaired electron and 63% of the atoms' spin on two Be, it has 2 Be at 1.60 to 1.63 Å, where Se had 4 Be at 2.22 Å (of which 2 Be are now 3.00 to 3.03 Å away), and lies 0.9 Å off the site. At a charge of −1, it has 2 Be at 1.59 Å, where Se had 4 Be at 2.22 Å (of which 2 Be are now 2.87 Å away), and lies 1.1 Å off the site, and one Be atom has moved 0.8 Å off its site.", "With self-interaction taken out, the study in r²SCAN traps an electron 0.81 eV from the conduction-band bottom, at a charge of 0. Methods can differ by half an eV or more on such a carrier, even on one structure.", "The charge 0 is stable by only 0.06 eV, which is within this method's error, so it may not be stable at all."]}, "run_times": {"this_property": ["Our DFT code, r²SCAN DFPT permittivity and Born charges with their ground state (8 atoms, 75 k-points, further k-points of its own for the field's response): 14 s on 4 vCPUs (AMD EPYC).", "Our DFT code, RPA@r²SCAN dielectric matrix at one q-point with its ground state (8 atoms, 9 k-points, 1,131 empty bands, 150 eV screening cutoff): 23 s on 16 vCPUs (Intel Xeon).", "Our DFT code, DD-RSH-CAM single point (8 atoms, 75 k-points): 16 s on 16 vCPUs (Intel Xeon).", "Our DFT code, DD-RSH-CAM's screened stand-in single point with band energies (8 atoms, 75 k-points, bands at 1 k-point): 25 s on 16 vCPUs (Intel Xeon).", "Our DFT code, r²SCAN single point (8 atoms, 75 k-points): 5 s on 4 vCPUs (Intel Xeon).", "Our DFT code, HSE06 single point with band energies (8 atoms, 75 k-points, bands at 1 k-point): 10 s on 16 vCPUs (AMD EPYC).", "Our DFT code, r²SCAN single point with band energies (8 atoms, 147 k-points, bands at 4 k-points): 6 s on 4 vCPUs (Intel Xeon).", "Our DFT code, r²SCAN DFPT Γ-point phonons, permittivity and Born charges with their ground state (8 atoms, 75 k-points, further k-points of its own for the field's response): 25 s on 4 vCPUs (AMD EPYC).", "pydefect, finite-size charge corrections, 16 runs: 2 to 3 s each on 4 vCPUs, summing to 36 s.", "Its runs, timed or not, include those on the perfect crystal, and the semilocal search for the defect's structures."]}}